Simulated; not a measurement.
{"material": "amorphous Nb₀.₉Al₀.₁O₂.₄ on Ge", "family": "amorphous insulators on silicon, germanium and other cubic channels", "design": {"channel": "Ge", "host": "Nb", "guest": "Al", "share": 0.1, "nitrogen": 0}, "what": "one periodic stack of amorphous Nb₀.₉Al₀.₁O₂.₄ and Ge(001), with two interfaces", "formula": "Al4Nb34Ge88O107", "method": "A stack is periodic, with two abrupt interfaces on Ge(001), and has no native oxide, interlayer, hydrogen or fixed charge. The insulator has just enough extra anions to take the electrons of the faces' cut bonds. The insulator was melted and quenched between the faces by the learned potential PET-MAD, with every mass set to 25 u, under restraints that keep the channel whole, its back bonds free of anions, the anions apart and the film unpolarised. Then r²SCAN relaxed it for up to about eight steps at one k-point, with the channel's inner planes held, and lined up the two sides by the potentials at their atoms. The insulator's edges are medians over 6 cells of the glass alone, which PET-MAD quenched and r²SCAN relaxed. They are from PBE0 with 1/ε∞ of exact exchange, in one snapshot of PET-MAD's zero-point and 300 K vibrations. The channel's edges are HSE06's at r²SCAN's lattice, with the valence edge raised as spin–orbit coupling raises r²SCAN's. The code is our DFT code, but for the channel's lattice and spin–orbit shift and the glass's ε∞, which are VASP's.", "check_against_measurements": {"summary": "This method failed its check, against internal photoemission from one group on 12 channels and photoemission from seven groups on silicon. Between channels, a change in the insulator's conduction edge over the channel's valence edge was 0.68 eV off (root mean square), where 0.5 was allowed and predicting no change gives 0.70. A change of insulator was 0.69 eV off for electrons, against 0.64, and 0.87 for holes, against 0.92. Without silica, both were about twice as far off as predicting no change. Against internal photoemission, the conduction edges of insulators other than silica lay 0.5 eV too low on silicon, on average, and 0.5 eV too high on germanium. Barriers for holes were 0.7 eV too high on average, and Al₂O₃'s and HfO₂'s on silicon 0.9 to 2.3 eV too high. Nine of the alloy channels weren't compared, SiGe among them. The channel's gap, which the barrier for electrons subtracts, is unchecked, as are the density, the permittivity and the bonds.", "properties": {}}, "caveats": ["The potential feels no long-range field, and it sets where the ions near the interface end up, and so the interface's dipole. Melting eight pairs again in r²SCAN moved their mean barriers by up to 0.7 eV, and the standard errors leave that out.", "A stack has a gap if r²SCAN gives it over 0.3 eV at its one k-point. The others are averaged in, and the mean is unsound if they are the majority.", "By our own rule, a cell is partly crystallised if its cations' strongest Bragg peak is over half a perfect crystal's. Glassy ones have 0.15 to 0.4 of it, and some lie between.", "The hybrid's gaps of these glasses can miss those of real films by about 2 eV either way. Silica's is 9.9 eV against a measured 8.9 (Afanas'ev and Stesmans, 2000)."], "this_stack": {"electron_barrier_ev": 0.918, "hole_barrier_ev": 3.816, "r2scan_gap_at_one_k_point_ev": 0.93}, "mean_of_all_stacks": {"electron_barrier_ev": 1.015, "hole_barrier_ev": 3.721, "percent_with_a_gap": 70.0}, "partly_crystallised": false, "strongest_bragg_peak_of_the_cations": 0.229, "mean_atom_of_the_channel_faces": {"bonds_to_insulator_anions": 2.125, "bonds_to_insulator_cations": 0.0, "bonds_along_the_face": 0.0, "share_with_under_four_bonds": 0.0}, "largest_force_left_ev_angstrom": 0.086, "quench_ps": 14.4, "structure_from_learned_potential": {"lattice_angstrom": [[11.361, 0.0, 0.0], [0.0, 11.361, 0.0], [0.0, 0.0, 36.423]], "sites_fractional": [["Ge", 0.0164, 0.0218, 0.3887], ["Ge", 0.2376, 0.224, 0.3897], ["Ge", 0.9936, 0.4812, 0.3954], ["Ge", 0.2219, 0.7352, 0.3901], ["Ge", 0.5007, 0.9851, 0.3869], ["Ge", 0.7517, 0.2828, 0.4003], ["Ge", 0.5097, 0.529, 0.3809], ["Ge", 0.719, 0.7359, 0.3887], ["Ge", 0.1249, 0.3711, 0.3532], ["Ge", 0.3766, 0.1199, 0.3506], ["Ge", 0.1189, 0.8773, 0.3507], ["Ge", 0.3632, 0.6361, 0.3475], ["Ge", 0.6227, 0.3724, 0.352], ["Ge", 0.861, 0.1339, 0.3565], ["Ge", 0.6229, 0.8707, 0.346], ["Ge", 0.8775, 0.6219, 0.3562], ["Ge", 0.9947, 0.2491, 0.3144], ["Ge", 0.2502, 0.9974, 0.3122], ["Ge", 0.9952, 0.7471, 0.3137], ["Ge", 0.2456, 0.4966, 0.3126], ["Ge", 0.4992, 0.2482, 0.3128], ["Ge", 0.752, 0.0034, 0.3132], ["Ge", 0.4961, 0.7497, 0.3094], ["Ge", 0.752, 0.5001, 0.3142], ["Ge", 0.125, 0.125, 0.2729], ["Ge", 0.375, 0.375, 0.2729], ["Ge", 0.125, 0.625, 0.2729], ["Ge", 0.375, 0.875, 0.2729], ["Ge", 0.625, 0.125, 0.2729], ["Ge", 0.875, 0.375, 0.2729], ["Ge", 0.625, 0.625, 0.2729], ["Ge", 0.875, 0.875, 0.2729], ["Ge", 0.0, 0.0, 0.2339], ["Ge", 0.25, 0.25, 0.2339], ["Ge", 0.0, 0.5, 0.2339], ["Ge", 0.25, 0.75, 0.2339], ["Ge", 0.5, 0.0, 0.2339], ["Ge", 0.75, 0.25, 0.2339], ["Ge", 0.5, 0.5, 0.2339], ["Ge", 0.75, 0.75, 0.2339], ["Ge", 0.125, 0.375, 0.1949], ["Ge", 0.375, 0.125, 0.1949], ["Ge", 0.125, 0.875, 0.1949], ["Ge", 0.375, 0.625, 0.1949], ["Ge", 0.625, 0.375, 0.1949], ["Ge", 0.875, 0.125, 0.1949], ["Ge", 0.625, 0.875, 0.1949], ["Ge", 0.875, 0.625, 0.1949], ["Ge", 0.0, 0.25, 0.156], ["Ge", 0.25, 0.0, 0.156], ["Ge", 0.0, 0.75, 0.156], ["Ge", 0.25, 0.5, 0.156], ["Ge", 0.5, 0.25, 0.156], ["Ge", 0.75, 0.0, 0.156], ["Ge", 0.5, 0.75, 0.156], ["Ge", 0.75, 0.5, 0.156], ["Ge", 0.125, 0.125, 0.117], ["Ge", 0.375, 0.375, 0.117], ["Ge", 0.125, 0.625, 0.117], ["Ge", 0.375, 0.875, 0.117], ["Ge", 0.625, 0.125, 0.117], ["Ge", 0.875, 0.375, 0.117], ["Ge", 0.625, 0.625, 0.117], ["Ge", 0.875, 0.875, 0.117], ["Ge", 0.9998, 0.0037, 0.0754], ["Ge", 0.253, 0.2501, 0.0742], ["Ge", 0.0065, 0.5023, 0.0766], ["Ge", 0.25, 0.7477, 0.0779], ["Ge", 0.5002, 0.0059, 0.077], ["Ge", 0.7508, 0.2498, 0.0761], ["Ge", 0.5006, 0.5032, 0.0784], ["Ge", 0.7515, 0.7469, 0.0783], ["Ge", 0.1396, 0.3912, 0.0332], ["Ge", 0.3851, 0.13, 0.0335], ["Ge", 0.1222, 0.8692, 0.038], ["Ge", 0.3608, 0.6079, 0.0393], ["Ge", 0.6304, 0.3847, 0.0395], ["Ge", 0.877, 0.1318, 0.0339], ["Ge", 0.6304, 0.8782, 0.0407], ["Ge", 0.8707, 0.6171, 0.0397], ["Ge", 0.9794, 0.2924, 0.9967], ["Ge", 0.2722, 0.9705, 0.0007], ["Ge", 0.9735, 0.7589, 0.0001], ["Ge", 0.273, 0.4422, 0.9772], ["Ge", 0.5039, 0.2813, 0.9963], ["Ge", 0.7699, 0.9743, 0.9979], ["Ge", 0.4808, 0.7628, 0.0085], ["Ge", 0.7571, 0.4932, 0.9939], ["O", 0.9017, 0.2227, 0.6051], ["O", 0.6001, 0.5006, 0.4712], ["O", 0.4166, 0.4868, 0.4187], ["O", 0.947, 0.3095, 0.6679], ["O", 0.1868, 0.8525, 0.6203], ["O", 0.0908, 0.2857, 0.7712], ["O", 0.7111, 0.7715, 0.9152], ["Nb", 0.3038, 0.7769, 0.8502], ["O", 0.3392, 0.0187, 0.6483], ["Nb", 0.1293, 0.6175, 0.4625], ["O", 0.0341, 0.4744, 0.4435], ["O", 0.9599, 0.2974, 0.5347], ["O", 0.5627, 0.3383, 0.8873], ["O", 0.9663, 0.224, 0.4598], ["Nb", 0.8049, 0.9114, 0.9161], ["Nb", 0.9138, 0.4068, 0.624], ["Nb", 0.2097, 0.1859, 0.9403], ["O", 0.4094, 0.885, 0.4119], ["O", 0.425, 0.4071, 0.9786], ["O", 0.0661, 0.5148, 0.511], ["Nb", 0.224, 0.0104, 0.6115], ["O", 0.7998, 0.2815, 0.9128], ["O", 0.415, 0.3632, 0.4898], ["O", 0.0332, 0.4535, 0.5928], ["O", 0.5866, 0.0415, 0.6527], ["O", 0.3115, 0.0611, 0.5709], ["O", 0.8803, 0.872, 0.9792], ["O", 0.0707, 0.3253, 0.8827], ["Nb", 0.6094, 0.0499, 0.7579], ["O", 0.3291, 0.1217, 0.4986], ["O", 0.0459, 0.5694, 0.8936], ["O", 0.0236, 0.6859, 0.9601], ["Al", 0.418, 0.2846, 0.8802], ["O", 0.9048, 0.0601, 0.9193], ["Nb", 0.8346, 0.1785, 0.5581], ["O", 0.1092, 0.6788, 0.565], ["O", 0.0359, 0.2364, 0.9518], ["O", 0.7271, 0.6404, 0.9762], ["Nb", 0.0579, 0.8125, 0.5862], ["Nb", 0.1777, 0.4687, 0.8837], ["O", 0.1249, 0.0879, 0.8939], ["O", 0.7223, 0.2576, 0.5294], ["O", 0.2888, 0.5985, 0.9636], ["O", 0.3001, 0.7683, 0.7933], ["O", 0.7843, 0.7844, 0.6871], ["O", 0.25, 0.6421, 0.8893], ["O", 0.6122, 0.6285, 0.4007], ["O", 0.5891, 0.2333, 0.9592], ["O", 0.3127, 0.2553, 0.4294], ["Nb", 0.8229, 0.7011, 0.6467], ["Nb", 0.5922, 0.273, 0.8215], ["O", 0.0385, 0.121, 0.7083], ["O", 0.72, 0.9989, 0.7952], ["O", 0.4684, 0.5972, 0.9125], ["Nb", 0.0679, 0.1287, 0.7619], ["O", 0.7048, 0.006, 0.7199], ["O", 0.7453, 0.8595, 0.621], ["O", 0.3468, 0.8868, 0.7207], ["O", 0.1211, 0.9585, 0.5642], ["O", 0.103, 0.1063, 0.6306], ["Al", 0.309, 0.2579, 0.4768], ["O", 0.6058, 0.2115, 0.773], ["Nb", 0.6768, 0.9447, 0.4599], ["O", 0.5139, 0.724, 0.961], ["O", 0.3023, 0.8701, 0.5059], ["O", 0.1694, 0.3045, 0.4911], ["Nb", 0.7221, 0.5751, 0.5709], ["O", 0.2863, 0.9483, 0.8321], ["O", 0.6712, 0.7358, 0.5604], ["Nb", 0.7525, 0.883, 0.5609], ["Nb", 0.3245, 0.9118, 0.7715], ["Nb", 0.3954, 0.8277, 0.4628], ["Al", 0.0245, 0.5528, 0.5555], ["O", 0.4703, 0.6915, 0.4706], ["O", 0.7616, 0.969, 0.8699], ["O", 0.2143, 0.3972, 0.9325], ["Al", 0.6555, 0.323, 0.9263], ["O", 0.8441, 0.4353, 0.4867], ["O", 0.9742, 0.9638, 0.8371], ["O", 0.1876, 0.0059, 0.7625], ["O", 0.1565, 0.4447, 0.833], ["O", 0.5162, 0.9338, 0.4761], ["O", 0.2502, 0.7555, 0.4384], ["Nb", 0.9728, 0.1493, 0.6613], ["O", 0.9467, 0.8241, 0.9045], ["O", 0.0507, 0.7323, 0.4808], ["O", 0.1309, 0.1176, 0.4032], ["O", 0.2202, 0.032, 0.959], ["O", 0.7856, 0.0642, 0.4648], ["O", 0.2051, 0.8043, 0.9353], ["O", 0.6981, 0.6268, 0.6225], ["Nb", 0.3502, 0.72, 0.935], ["Nb", 0.4499, 0.9715, 0.6852], ["Nb", 0.0189, 0.3609, 0.4927], ["O", 0.5695, 0.4377, 0.8203], ["O", 0.4257, 0.6485, 0.8398], ["O", 0.7195, 0.1905, 0.8391], ["Nb", 0.4338, 0.5106, 0.4688], ["O", 0.8979, 0.5476, 0.6531], ["O", 0.1424, 0.8175, 0.8637], ["O", 0.8475, 0.0478, 0.6609], ["O", 0.7294, 0.8173, 0.4312], ["O", 0.912, 0.0742, 0.5265], ["O", 0.6952, 0.291, 0.4458], ["O", 0.4519, 0.2133, 0.8379], ["Nb", 0.8303, 0.0554, 0.8294], ["O", 0.9724, 0.9694, 0.4324], ["O", 0.6732, 0.4637, 0.9463], ["O", 0.6097, 0.0343, 0.4179], ["O", 0.3944, 0.8221, 0.8896], ["O", 0.7193, 0.9009, 0.5109], ["O", 0.4832, 0.9588, 0.7799], ["O", 0.1102, 0.0324, 0.4925], ["O", 0.483, 0.0847, 0.7196], ["O", 0.9169, 0.3916, 0.8146], ["O", 0.2568, 0.2465, 0.9838], ["O", 0.8764, 0.3969, 0.9797], ["Nb", 0.0423, 0.3169, 0.8248], ["O", 0.7098, 0.9875, 0.9531], ["Nb", 0.1298, 0.0048, 0.8511], ["O", 0.9231, 0.101, 0.7813], ["Nb", 0.2413, 0.0113, 0.523], ["O", 0.1296, 0.134, 0.8186], ["O", 0.9338, 0.1874, 0.8521], ["O", 0.3661, 0.8505, 0.9838], ["Nb", 0.0762, 0.7252, 0.9118], ["O", 0.2791, 0.5692, 0.4825], ["O", 0.3399, 0.1982, 0.9097], ["O", 0.8757, 0.5967, 0.5571], ["Nb", 0.9395, 0.2092, 0.9049], ["Nb", 0.7048, 0.9424, 0.6662], ["O", 0.7379, 0.0489, 0.5742], ["Nb", 0.5049, 0.5279, 0.862], ["O", 0.6467, 0.4798, 0.5384], ["Nb", 0.9555, 0.0722, 0.4743], ["O", 0.9099, 0.8492, 0.5603], ["O", 0.7751, 0.4241, 0.5997], ["O", 0.9653, 0.7686, 0.6267], ["O", 0.8684, 0.384, 0.3988], ["Nb", 0.6351, 0.6316, 0.9308], ["O", 0.6545, 0.5739, 0.88], ["O", 0.3561, 0.4265, 0.8719], ["Nb", 0.7, 0.3813, 0.4915], ["O", 0.5586, 0.8512, 0.6832], ["O", 0.1182, 0.6247, 0.4051]]}, "structure_after_r2scan": {"lattice_angstrom": [[11.361, 0.0, 0.0], [0.0, 11.361, 0.0], [0.0, 0.0, 36.423]], "sites_fractional": [["Ge", 0.0248, 0.0208, 0.3891], ["Ge", 0.2432, 0.2224, 0.3893], ["Ge", 0.9976, 0.482, 0.3943], ["Ge", 0.2272, 0.7317, 0.3903], ["Ge", 0.4975, 0.9809, 0.3836], ["Ge", 0.7604, 0.2841, 0.3962], ["Ge", 0.5114, 0.5301, 0.3805], ["Ge", 0.7199, 0.7321, 0.3826], ["Ge", 0.1275, 0.3688, 0.3539], ["Ge", 0.3779, 0.1213, 0.3496], ["Ge", 0.1234, 0.8746, 0.3515], ["Ge", 0.3638, 0.6323, 0.3473], ["Ge", 0.6246, 0.3737, 0.3517], ["Ge", 0.868, 0.1309, 0.357], ["Ge", 0.6212, 0.8691, 0.3431], ["Ge", 0.8814, 0.6196, 0.355], ["Ge", 0.997, 0.2486, 0.314], ["Ge", 0.2505, 0.9973, 0.3117], ["Ge", 0.9972, 0.7477, 0.3131], ["Ge", 0.2445, 0.4951, 0.312], ["Ge", 0.501, 0.2499, 0.3119], ["Ge", 0.7536, 0.005, 0.3124], ["Ge", 0.4927, 0.7467, 0.3081], ["Ge", 0.7527, 0.5007, 0.3131], ["Ge", 0.125, 0.125, 0.2729], ["Ge", 0.375, 0.375, 0.2729], ["Ge", 0.125, 0.625, 0.2729], ["Ge", 0.375, 0.875, 0.2729], ["Ge", 0.625, 0.125, 0.2729], ["Ge", 0.875, 0.375, 0.2729], ["Ge", 0.625, 0.625, 0.2729], ["Ge", 0.875, 0.875, 0.2729], ["Ge", 0.0, 0.0, 0.2339], ["Ge", 0.25, 0.25, 0.2339], ["Ge", 0.0, 0.5, 0.2339], ["Ge", 0.25, 0.75, 0.2339], ["Ge", 0.5, 0.0, 0.2339], ["Ge", 0.75, 0.25, 0.2339], ["Ge", 0.5, 0.5, 0.2339], ["Ge", 0.75, 0.75, 0.2339], ["Ge", 0.125, 0.375, 0.1949], ["Ge", 0.375, 0.125, 0.1949], ["Ge", 0.125, 0.875, 0.1949], ["Ge", 0.375, 0.625, 0.1949], ["Ge", 0.625, 0.375, 0.1949], ["Ge", 0.875, 0.125, 0.1949], ["Ge", 0.625, 0.875, 0.1949], ["Ge", 0.875, 0.625, 0.1949], ["Ge", 0.0, 0.25, 0.156], ["Ge", 0.25, 0.0, 0.156], ["Ge", 0.0, 0.75, 0.156], ["Ge", 0.25, 0.5, 0.156], ["Ge", 0.5, 0.25, 0.156], ["Ge", 0.75, 0.0, 0.156], ["Ge", 0.5, 0.75, 0.156], ["Ge", 0.75, 0.5, 0.156], ["Ge", 0.125, 0.125, 0.117], ["Ge", 0.375, 0.375, 0.117], ["Ge", 0.125, 0.625, 0.117], ["Ge", 0.375, 0.875, 0.117], ["Ge", 0.625, 0.125, 0.117], ["Ge", 0.875, 0.375, 0.117], ["Ge", 0.625, 0.625, 0.117], ["Ge", 0.875, 0.875, 0.117], ["Ge", 0.999, 0.0024, 0.0761], ["Ge", 0.2528, 0.2469, 0.0751], ["Ge", 0.0096, 0.4989, 0.0778], ["Ge", 0.2509, 0.7462, 0.0785], ["Ge", 0.5005, 0.0029, 0.0776], ["Ge", 0.7485, 0.2484, 0.077], ["Ge", 0.4989, 0.5032, 0.0789], ["Ge", 0.7488, 0.7489, 0.0799], ["Ge", 0.1335, 0.3795, 0.0339], ["Ge", 0.3813, 0.1235, 0.0342], ["Ge", 0.122, 0.868, 0.0388], ["Ge", 0.3511, 0.598, 0.0401], ["Ge", 0.624, 0.3792, 0.04], ["Ge", 0.8687, 0.1239, 0.0348], ["Ge", 0.6218, 0.8681, 0.0407], ["Ge", 0.877, 0.624, 0.044], ["Ge", 0.9694, 0.2837, 0.9998], ["Ge", 0.2714, 0.9633, 0.0013], ["Ge", 0.9731, 0.7591, 0.0025], ["Ge", 0.2615, 0.436, 0.9803], ["Ge", 0.4954, 0.2724, 0.9977], ["Ge", 0.7606, 0.9657, 0.0001], ["Ge", 0.4714, 0.7487, 0.0103], ["Ge", 0.7673, 0.4954, 0.0049], ["O", 0.8641, 0.2141, 0.5964], ["O", 0.607, 0.5012, 0.462], ["O", 0.4126, 0.4941, 0.4183], ["O", 0.9112, 0.2808, 0.6635], ["O", 0.1328, 0.8643, 0.6311], ["O", 0.0665, 0.2784, 0.7764], ["O", 0.7047, 0.7518, 0.9182], ["Nb", 0.2867, 0.7698, 0.8512], ["O", 0.335, 0.9862, 0.6436], ["Nb", 0.1374, 0.6119, 0.462], ["O", 0.0402, 0.4693, 0.4432], ["O", 0.9496, 0.2604, 0.5256], ["O", 0.5498, 0.3082, 0.8845], ["O", 0.9766, 0.2182, 0.4533], ["Nb", 0.7906, 0.8907, 0.9194], ["Nb", 0.8808, 0.3862, 0.6194], ["Nb", 0.1964, 0.1756, 0.9429], ["O", 0.4102, 0.8865, 0.4123], ["O", 0.4115, 0.3959, 0.981], ["O", 0.0643, 0.497, 0.5129], ["Nb", 0.2061, 0.0053, 0.6126], ["O", 0.7843, 0.2662, 0.9164], ["O", 0.4286, 0.3627, 0.4887], ["O", 0.0068, 0.4349, 0.5918], ["O", 0.5803, 0.0196, 0.6556], ["O", 0.2761, 0.0894, 0.5727], ["O", 0.8707, 0.8627, 0.9817], ["O", 0.0568, 0.3116, 0.8867], ["Nb", 0.5934, 0.0342, 0.7592], ["O", 0.3389, 0.1263, 0.4997], ["O", 0.0329, 0.5551, 0.899], ["O", 0.0173, 0.6768, 0.9637], ["Al", 0.3997, 0.2704, 0.8796], ["O", 0.889, 0.0464, 0.9235], ["Nb", 0.8132, 0.1681, 0.5504], ["O", 0.1129, 0.6539, 0.5717], ["O", 0.0221, 0.2251, 0.9552], ["O", 0.7224, 0.6118, 0.9754], ["Nb", 0.0539, 0.7903, 0.5904], ["Nb", 0.1636, 0.4562, 0.8874], ["O", 0.1054, 0.0756, 0.8974], ["O", 0.7047, 0.2569, 0.524], ["O", 0.2756, 0.589, 0.9648], ["O", 0.2774, 0.7611, 0.7945], ["O", 0.7689, 0.7573, 0.6889], ["O", 0.2332, 0.6315, 0.8905], ["O", 0.6065, 0.6387, 0.3995], ["O", 0.5698, 0.2174, 0.9595], ["O", 0.321, 0.2536, 0.4289], ["Nb", 0.8029, 0.6779, 0.646], ["Nb", 0.5719, 0.2588, 0.8232], ["O", 0.0311, 0.1191, 0.7136], ["O", 0.7013, 0.9823, 0.798], ["O", 0.4503, 0.5858, 0.912], ["Nb", 0.0557, 0.1198, 0.7679], ["O", 0.695, 0.9917, 0.7232], ["O", 0.7424, 0.8454, 0.6259], ["O", 0.3339, 0.8683, 0.7197], ["O", 0.1573, 0.9143, 0.5666], ["O", 0.0915, 0.1075, 0.633], ["Al", 0.3177, 0.2602, 0.4761], ["O", 0.5896, 0.1937, 0.7746], ["Nb", 0.6886, 0.9469, 0.4508], ["O", 0.5043, 0.7003, 0.9634], ["O", 0.3138, 0.882, 0.504], ["O", 0.174, 0.3013, 0.4891], ["Nb", 0.7167, 0.5803, 0.564], ["O", 0.2692, 0.9367, 0.8369], ["O", 0.6858, 0.7496, 0.5545], ["Nb", 0.7727, 0.8869, 0.5456], ["Nb", 0.3106, 0.8973, 0.769], ["Nb", 0.4036, 0.8279, 0.4631], ["Al", 0.0193, 0.5413, 0.5563], ["O", 0.4694, 0.6883, 0.4755], ["O", 0.7482, 0.9531, 0.8728], ["O", 0.2011, 0.3864, 0.9359], ["Al", 0.6359, 0.3016, 0.9252], ["O", 0.8443, 0.424, 0.4846], ["O", 0.9583, 0.9504, 0.8396], ["O", 0.1808, 0.0012, 0.7646], ["O", 0.1364, 0.4325, 0.837], ["O", 0.5387, 0.9217, 0.4734], ["O", 0.2607, 0.7448, 0.4388], ["Nb", 0.9652, 0.1301, 0.6675], ["O", 0.9381, 0.8145, 0.9083], ["O", 0.0612, 0.7209, 0.4843], ["O", 0.1422, 0.1116, 0.4036], ["O", 0.2149, 0.0197, 0.9596], ["O", 0.7885, 0.072, 0.4611], ["O", 0.196, 0.7926, 0.9375], ["O", 0.6814, 0.6225, 0.6154], ["Nb", 0.342, 0.7078, 0.9363], ["Nb", 0.4455, 0.9532, 0.6832], ["Nb", 0.0213, 0.3528, 0.4893], ["O", 0.5473, 0.4221, 0.8204], ["O", 0.41, 0.6422, 0.8391], ["O", 0.7035, 0.1757, 0.8396], ["Nb", 0.4402, 0.5125, 0.4678], ["O", 0.8564, 0.5157, 0.6523], ["O", 0.1252, 0.8066, 0.8666], ["O", 0.8478, 0.0209, 0.6656], ["O", 0.7476, 0.8251, 0.4218], ["O", 0.8918, 0.0408, 0.5244], ["O", 0.6954, 0.2849, 0.4413], ["O", 0.4276, 0.2009, 0.8364], ["Nb", 0.8096, 0.0398, 0.8321], ["O", 0.9856, 0.969, 0.4347], ["O", 0.6341, 0.4463, 0.9407], ["O", 0.6103, 0.0363, 0.413], ["O", 0.3798, 0.8078, 0.891], ["O", 0.7585, 0.872, 0.4961], ["O", 0.4654, 0.9438, 0.7816], ["O", 0.1079, 0.0475, 0.4998], ["O", 0.4685, 0.063, 0.72], ["O", 0.8942, 0.3834, 0.8221], ["O", 0.2432, 0.2299, 0.9866], ["O", 0.8669, 0.3913, 0.9839], ["Nb", 0.0198, 0.3061, 0.8299], ["O", 0.6967, 0.9716, 0.9556], ["Nb", 0.1114, 0.9902, 0.8551], ["O", 0.9094, 0.0853, 0.7846], ["Nb", 0.246, 0.0207, 0.5241], ["O", 0.113, 0.1215, 0.822], ["O", 0.9164, 0.1718, 0.856], ["O", 0.3635, 0.8413, 0.9844], ["Nb", 0.067, 0.7132, 0.9149], ["O", 0.2804, 0.5566, 0.4829], ["O", 0.3219, 0.1902, 0.9106], ["O", 0.8733, 0.5923, 0.553], ["Nb", 0.9242, 0.193, 0.9089], ["Nb", 0.7017, 0.915, 0.6695], ["O", 0.7122, 0.0316, 0.5635], ["Nb", 0.4861, 0.5207, 0.861], ["O", 0.6377, 0.4936, 0.5303], ["Nb", 0.9568, 0.0737, 0.4735], ["O", 0.9233, 0.8468, 0.5639], ["O", 0.7545, 0.4231, 0.5913], ["O", 0.9486, 0.7226, 0.6263], ["O", 0.8654, 0.396, 0.4005], ["Nb", 0.62, 0.6052, 0.9318], ["O", 0.6339, 0.5676, 0.8779], ["O", 0.3422, 0.4152, 0.8733], ["Nb", 0.6956, 0.3791, 0.4848], ["O", 0.5483, 0.8292, 0.686], ["O", 0.1173, 0.6257, 0.4054]]}, "definitions": "The barrier for holes is the channel's valence edge less the insulator's, and that for electrons is the insulator's conduction edge less the channel's. By our own rule, the glass's valence edge passes over one filled level for every 20 anions, which in oxides usually puts it 0.2 to 0.7 eV under the highest, and with nitrogen can put it further. Its conduction edge passes over up to as many empty levels that are spread over fewer than ten atoms.", "run_times": ["r²SCAN and HSE06 on the channel's crystal in our DFT code (8 atoms): 44 s on 16 vCPUs (Intel Xeon).", "melt, quench and vibrations of the glass with PET-MAD, 6 runs (102 atoms): 1,402 to 2,180 s each on 4 vCPUs (AMD EPYC).", "r²SCAN relaxation of the glass in our DFT code, 6 runs (102 atoms): 174 to 1,583 s each on 16 vCPUs (AMD EPYC, Intel Xeon).", "levels of the glass in our DFT code, once with HSE06 and twice with dielectric-dependent PBE0, 6 runs (102 atoms): 289 to 652 s each on 16 vCPUs (AMD EPYC, Intel Xeon).", "melt and quench of the insulator on the channel with PET-MAD, 10 runs (233 atoms): 970 to 1,464 s each on 16 vCPUs (AMD EPYC).", "r²SCAN relaxation of the stack in our DFT code, 10 runs (233 atoms): 379 to 1,025 s each on 16 vCPUs (AMD EPYC, Intel Xeon)."]}